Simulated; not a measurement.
{"formula": "LaOs4Sb12", "space_group": "Im-3", "property": "relaxed structure and ground state", "method": {"name": "LDA", "program": "dft", "in_general": "The crystal is relaxed with density functional theory in a plane-wave PAW code, using LDA, the local density approximation, with spin. DFT starts from a learned potential's guess (PET-MAD or PET-OMat) where that lies near the starting structure, and from the starting structure too where the guess goes far. A few collinear magnetic orders are tried wherever a moment survives, and the relaxation keeps the starting symmetry unless such an order lowers it. All this is at 0 K, for perfectly ordered crystals, without zero-point energy, spin–orbit coupling, a Hubbard U or long-range dispersion forces.", "caveats": ["Its PAW files were made for PBE, and in tests two programs' LDA formation energies typically differed by 0.01 eV per atom, and by 0.02 in oxides."]}, "values": {"volume_Å3_per_atom": 23.28, "density_g_per_cm3": 9.91, "formation_energy_eV_per_atom": -0.214, "band_gap_eV": 0.0, "magnetic_order": "none"}, "structure": {"cell": {"a": 9.25}, "sites": [["La", "2a", 0, 0, 0], ["Os", "8c", 0.25, 0.25, 0.25], ["Sb", "24g", 0, 0.1572, 0.3402]], "relaxed_in": "LDA", "starting_structure": "a calculated one from the Materials Project", "before_relaxation": {"space_group": "Im-3", "cell": {"a": 9.366}, "sites": [["La", "2a", 0, 0, 0], ["Os", "8c", 0.25, 0.25, 0.25], ["Sb", "24g", 0, 0.1574, 0.3404]]}}, "notes_on_the_results": {"notes": ["Relaxed LaOs₄Sb₁₂: space group Im-3, 17 atoms in the primitive cell, 23.28 Å³ per atom, 9.91 g/cm³", "Neighbours: La has 12 Sb at 3.47 Å [distorted icosahedron]. Os has 6 Sb at 2.60 Å [octahedron, angles 84 to 96°]. Sb has 2 Os at 2.60 Å (125° apart), 2 Sb at 2.91 and 2.96 Å and 1 La at 3.47 Å.", "Formation energy: −0.214 eV per atom, from double hcp La (space group P6_3/mmc), hcp Os (space group P6_3/mmc) and rhombohedral Sb (space group R-3m).", "Magnetism: no moments survive from a start with parallel spins.", "Band gap (LDA): none, so it is a metal. Its Fermi level lies about 0.5 eV below a gap of about 0.6 eV, with 1 hole between them for every 17 atoms. The density of states at the Fermi level, averaged over about 0.1 eV, is 0.59 per eV per atom."]}, "run_times": {"this_calculation": ["LDA single point, 4 runs (17 atoms): from 6 s (5×5×5 k-mesh, light settings) to 13 s (6×6×6 k-mesh) on 4 vCPUs (AMD EPYC), summing to 35 s.", "LDA relaxation (17 atoms, 5×5×5 k-mesh, 5 steps): 11 s on 16 vCPUs (AMD EPYC).", "LDA single point with band energies (17 atoms, 5×5×5 k-mesh, bands at 35 k-points): 15 s on 4 vCPUs (AMD EPYC).", "Together these used 6.3 vCPU-minutes."]}}